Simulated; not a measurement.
{"formula": "LiAg2Br2Cl", "space_group": "Cmc2_1", "property": "band gap", "method": {"name": "HSE06, without phonons or spin–orbit coupling, but for the values that name the coupling", "program": "dft", "known_error": "In our tests on 80 compounds of Cu or Ag, HSE06 missed the measured gap by 0.35 eV on average, and was usually too narrow."}, "values": {"band_gap_eV": 3.42, "gap_type": "direct", "valence_top_at": "Γ", "conduction_bottom_at": "Γ", "least_direct_gap_eV": 3.42, "band_gap_with_spin_orbit_eV": 3.38}, "structure": {"cell": {"a": 12.759, "b": 7.376, "c": 6.665}, "sites": [["Li", "4a", 0, 0.1474, 0], ["Ag", "8b", 0.1568, 0.3259, 0.4715], ["Br", "8b", 0.1563, 0.3211, 0.8798], ["Cl", "4a", 0, 0.1366, 0.3485]], "relaxed_in": "r²SCAN+rVV10", "starting_structure": "a calculated one from the Alexandria database"}, "ground_state": {"method": "r²SCAN+rVV10", "program": "dft", "energy_above_hull_meV_per_atom": 81, "band_gap_eV": 2.43, "magnetic_order": "none"}, "notes_on_the_results": {"notes": ["The gap with spin–orbit coupling is HSE06's, less the 0.04 eV that the coupling takes from the gap in r²SCAN on this structure."]}, "run_times": {"this_property": ["HSE06 single point with band energies (12 atoms, 36 k-points, bands at 4 k-points): 12 s on 16 vCPUs (AMD EPYC).", "r²SCAN single point, 2 runs (12 atoms): 17 s (36 k-points) and 34 s (120 k-points) on 4 vCPUs (Intel Xeon).", "r²SCAN single point with band energies, 2 runs (12 atoms, 36 k-points): 21 s (bands at 4 k-points) and 44 s (bands at 55 k-points) on 4 vCPUs (Intel Xeon).", "r²SCAN+SOC single point with band energies (12 atoms, 36 k-points, with a search for the band edges over many further k-points): 67 s on 16 vCPUs (Intel Xeon).", "Together these used 29 vCPU-minutes.", "Of these, the runs added for a study of the band edges with spin–orbit coupling (methods run: r²SCAN, r²SCAN+SOC) used 26 vCPU-minutes.", "A calculation may also rest on runs that weren't added for it."]}}